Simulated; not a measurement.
{"series": "On LiF(100), a compound of B hands one Cl to one Li atom, and leaves with one of the surface's halogen atoms", "what_changes": "the ligands that stay", "about": "These values are gathered from the members' own records, and the series may have further members that aren't given here. A pair of members is compared in the methods that have both. The methods disagree on it if two put it in opposite orders, each by more than any stated margin, and it's otherwise too close to tell if one is within that margin. Signs are counted likewise. A percentage is null where the mean size is within the margin. Agreement between methods doesn't show that they're right.", "quantities": [{"quantity": "the barrier from the lowest earlier minimum on the surface to the saddle, in eV", "methods_and_checks": ["A model of a step in thermal atomic layer etching. Materials and reagents are varied systematically, so this pair needn't be a known or workable etch. A star marks what is bound to the surface. Each gas is the one written molecule, though some would condense or form dimers, as those of Al and Ga do strongly. Plane-wave PAW DFT on slabs in the DFT code, with no zero-point terms. A learned potential proposed the structures, r²SCAN+rVV10 converged them, and any other method is a single point on those. This sort missed our check against the temperatures at which chlorosilanes begin to exchange Cl for F on fluoride powders, which tests only an order. Over 14 cases, the path's highest point over the free reagent in r²SCAN+rVV10 put 16 of 22 like pairs (73%) in the measured order, where the mark was 75% and chance gives 50%. No other reagent or sort of surface was tested. Si(CH₃)₄, which doesn't react, lay above SiCl₄ on 5 of the 5 fluorides that have both values, where the mark was 5 of 6. No single step's measured barrier was found. RPBE has no dispersion term, so can put a state that dispersion binds, as it does a large adsorbed molecule, far too high. The methods' agreement is therefore also counted without it. A search with twice the effort and another seed led DFT to a highest saddle or a product over 0.1 eV lower in 8 of 28 repeated cases (by up to 1.19 eV), and to another sort of outcome in 3. On bare oxides alone, it found a lower one in 4 of 7. "], "members": [{"member": "BCl₃", "note": "F* + BCl₃ → Cl* + BFCl₂. B goes to a bridging F of the same Li atom. Its own record lists a doubt. Its saddle is very loose, or another motion's.", "r²SCAN+rVV10": 0.54, "HSE06-D3(BJ)": 0.52, "rev-vdW-DF2": 0.48, "RPBE": 0.26, "ωB97M-V": 0.54}, {"member": "BFCl₂", "note": "F* + BFCl₂ → Cl* + BF₂Cl. B goes to a bridging F of the same Li atom. The B–F bond is already made at the path's start, so its saddle is only a later part's, and an earlier one may lie higher. Its own record lists a doubt.", "r²SCAN+rVV10": 0.6, "HSE06-D3(BJ)": 0.56, "rev-vdW-DF2": 0.52, "RPBE": 0.27, "ωB97M-V": 0.59}, {"member": "BF₂Cl", "note": "F* + BF₂Cl → Cl* + BF₃. B goes to a bridging F that isn't bonded to that Li atom. A learned potential found a lower route with no saddle. The B–F bond forms before the path's start. A rough scan in DFT found no higher saddle on the way into that adduct. In r²SCAN+rVV10 this path's own products lie 0.6 eV above the saddle. Its path's highest saddle is another motion's."}], "agreement": {"margin": 0.03, "all methods but RPBE": {"on_each_member's_sign": {"agree": 2, "disagree": 0}, "on_each_pair's_order": {"agree": 1, "disagree": 0}}, "all methods": {"on_each_member's_sign": {"agree": 2, "disagree": 0}, "on_each_pair's_order": {"agree": 0, "disagree": 0, "too_close_to_tell": 1}}, "HSE06-D3(BJ) against r²SCAN+rVV10": {"on_each_member's_sign": {"agree": 2, "disagree": 0}, "on_each_pair's_order": {"agree": 1, "disagree": 0}, "mean_difference": -0.03, "mean_absolute_difference_as_percent_of_the_mean_size": 5.3, "mean_absolute_difference_in_changes_between_members_as_percent_of_their_mean_size": 33.3}, "rev-vdW-DF2 against r²SCAN+rVV10": {"on_each_member's_sign": {"agree": 2, "disagree": 0}, "on_each_pair's_order": {"agree": 1, "disagree": 0}, "mean_difference": -0.07, "mean_absolute_difference_as_percent_of_the_mean_size": 12.3, "mean_absolute_difference_in_changes_between_members_as_percent_of_their_mean_size": 33.3}, "ωB97M-V against r²SCAN+rVV10": {"on_each_member's_sign": {"agree": 2, "disagree": 0}, "on_each_pair's_order": {"agree": 1, "disagree": 0}, "mean_difference": -0.005, "mean_absolute_difference_as_percent_of_the_mean_size": 0.9, "mean_absolute_difference_in_changes_between_members_as_percent_of_their_mean_size": 16.7}, "RPBE against r²SCAN+rVV10": {"on_each_member's_sign": {"agree": 2, "disagree": 0}, "on_each_pair's_order": {"agree": 0, "disagree": 0, "too_close_to_tell": 1}, "mean_difference": -0.305, "mean_absolute_difference_as_percent_of_the_mean_size": 53.5, "mean_absolute_difference_in_changes_between_members_as_percent_of_their_mean_size": 83.3}}}, {"quantity": "the largest rise on the whole way from the reactants to the products, any desorption included, in eV", "methods_and_checks": ["A model of a step in thermal atomic layer etching. Materials and reagents are varied systematically, so this pair needn't be a known or workable etch. A star marks what is bound to the surface. Each gas is the one written molecule, though some would condense or form dimers, as those of Al and Ga do strongly. Plane-wave PAW DFT on slabs in the DFT code, with no zero-point terms. A learned potential proposed the structures, r²SCAN+rVV10 converged them, and any other method is a single point on those. This sort missed our check against the temperatures at which chlorosilanes begin to exchange Cl for F on fluoride powders, which tests only an order. Over 14 cases, the path's highest point over the free reagent in r²SCAN+rVV10 put 16 of 22 like pairs (73%) in the measured order, where the mark was 75% and chance gives 50%. No other reagent or sort of surface was tested. Si(CH₃)₄, which doesn't react, lay above SiCl₄ on 5 of the 5 fluorides that have both values, where the mark was 5 of 6. No single step's measured barrier was found. RPBE has no dispersion term, so can put a state that dispersion binds, as it does a large adsorbed molecule, far too high. The methods' agreement is therefore also counted without it. A search with twice the effort and another seed led DFT to a highest saddle or a product over 0.1 eV lower in 8 of 28 repeated cases (by up to 1.19 eV), and to another sort of outcome in 3. On bare oxides alone, it found a lower one in 4 of 7. "], "members": [{"member": "BCl₃", "note": "F* + BCl₃ → Cl* + BFCl₂. B goes to a bridging F of the same Li atom. In r²SCAN+rVV10 it is the leaving molecule's desorption (with any later settling of the surface), after the exchange, from the most strongly bound state that a separate search found, into which no path was calculated. Along the path alone it's 0.54 eV. Its own record lists a doubt. Its saddle is very loose, or another motion's.", "r²SCAN+rVV10": 0.88, "HSE06-D3(BJ)": 0.99, "rev-vdW-DF2": 0.65, "RPBE": 0.42, "ωB97M-V": 0.84}, {"member": "BFCl₂", "note": "F* + BFCl₂ → Cl* + BF₂Cl. B goes to a bridging F of the same Li atom. The B–F bond is already made at the path's start, so its saddle is only a later part's, and an earlier one may lie higher. In r²SCAN+rVV10 it is the leaving molecule's desorption (with any later settling of the surface), after the exchange, from the most strongly bound state that a separate search found, into which no path was calculated. Along the path alone it's 0.60 eV. Its own record lists a doubt.", "r²SCAN+rVV10": 0.93, "HSE06-D3(BJ)": 0.95, "rev-vdW-DF2": 0.67, "RPBE": 0.27, "ωB97M-V": 0.85}, {"member": "BF₂Cl", "note": "F* + BF₂Cl → Cl* + BF₃. B goes to a bridging F that isn't bonded to that Li atom. A learned potential found a lower route with no saddle. The B–F bond forms before the path's start. A rough scan in DFT found no higher saddle on the way into that adduct. In r²SCAN+rVV10 this path's own products lie 0.6 eV above the saddle. Its path ends far above the lowest product."}], "agreement": {"margin": 0.03, "all methods but RPBE": {"on_each_member's_sign": {"agree": 2, "disagree": 0}, "on_each_pair's_order": {"agree": 0, "disagree": 1}}, "all methods": {"on_each_member's_sign": {"agree": 2, "disagree": 0}, "on_each_pair's_order": {"agree": 0, "disagree": 1}}, "HSE06-D3(BJ) against r²SCAN+rVV10": {"on_each_member's_sign": {"agree": 2, "disagree": 0}, "on_each_pair's_order": {"agree": 0, "disagree": 1}, "mean_difference": 0.065, "mean_absolute_difference_as_percent_of_the_mean_size": 7.2, "mean_absolute_difference_in_changes_between_members_as_percent_of_their_mean_size": 180.0}, "rev-vdW-DF2 against r²SCAN+rVV10": {"on_each_member's_sign": {"agree": 2, "disagree": 0}, "on_each_pair's_order": {"agree": 0, "disagree": 0, "too_close_to_tell": 1}, "mean_difference": -0.245, "mean_absolute_difference_as_percent_of_the_mean_size": 27.1, "mean_absolute_difference_in_changes_between_members_as_percent_of_their_mean_size": 60.0}, "ωB97M-V against r²SCAN+rVV10": {"on_each_member's_sign": {"agree": 2, "disagree": 0}, "on_each_pair's_order": {"agree": 0, "disagree": 0, "too_close_to_tell": 1}, "mean_difference": -0.06, "mean_absolute_difference_as_percent_of_the_mean_size": 6.6, "mean_absolute_difference_in_changes_between_members_as_percent_of_their_mean_size": 80.0}, "RPBE against r²SCAN+rVV10": {"on_each_member's_sign": {"agree": 2, "disagree": 0}, "on_each_pair's_order": {"agree": 0, "disagree": 1}, "mean_difference": -0.56, "mean_absolute_difference_as_percent_of_the_mean_size": 61.9, "mean_absolute_difference_in_changes_between_members_as_percent_of_their_mean_size": 400.0}}}, {"quantity": "the saddle's energy from the gas, in eV", "methods_and_checks": ["A model of a step in thermal atomic layer etching. Materials and reagents are varied systematically, so this pair needn't be a known or workable etch. A star marks what is bound to the surface. Each gas is the one written molecule, though some would condense or form dimers, as those of Al and Ga do strongly. Plane-wave PAW DFT on slabs in the DFT code, with no zero-point terms. A learned potential proposed the structures, r²SCAN+rVV10 converged them, and any other method is a single point on those. This sort missed our check against the temperatures at which chlorosilanes begin to exchange Cl for F on fluoride powders, which tests only an order. Over 14 cases, the path's highest point over the free reagent in r²SCAN+rVV10 put 16 of 22 like pairs (73%) in the measured order, where the mark was 75% and chance gives 50%. No other reagent or sort of surface was tested. Si(CH₃)₄, which doesn't react, lay above SiCl₄ on 5 of the 5 fluorides that have both values, where the mark was 5 of 6. No single step's measured barrier was found. RPBE has no dispersion term, so can put a state that dispersion binds, as it does a large adsorbed molecule, far too high. The methods' agreement is therefore also counted without it. A search with twice the effort and another seed led DFT to a highest saddle or a product over 0.1 eV lower in 8 of 28 repeated cases (by up to 1.19 eV), and to another sort of outcome in 3. On bare oxides alone, it found a lower one in 4 of 7. "], "members": [{"member": "BCl₃", "note": "F* + BCl₃ → Cl* + BFCl₂. B goes to a bridging F of the same Li atom. Its own record lists a doubt. Its saddle is very loose, or another motion's.", "r²SCAN+rVV10": -0.27, "HSE06-D3(BJ)": -0.5, "rev-vdW-DF2": -0.14, "RPBE": 0.42, "ωB97M-V": -0.28}, {"member": "BFCl₂", "note": "F* + BFCl₂ → Cl* + BF₂Cl. B goes to a bridging F of the same Li atom. The B–F bond is already made at the path's start, so its saddle is only a later part's, and an earlier one may lie higher. Its own record lists a doubt.", "r²SCAN+rVV10": -0.37, "HSE06-D3(BJ)": -0.52, "rev-vdW-DF2": -0.21, "RPBE": 0.21, "ωB97M-V": -0.34}, {"member": "BF₂Cl", "note": "F* + BF₂Cl → Cl* + BF₃. B goes to a bridging F that isn't bonded to that Li atom. A learned potential found a lower route with no saddle. The B–F bond forms before the path's start. A rough scan in DFT found no higher saddle on the way into that adduct. In r²SCAN+rVV10 this path's own products lie 0.6 eV above the saddle. Its path's highest saddle is another motion's."}], "agreement": {"margin": 0.03, "all methods but RPBE": {"on_each_member's_sign": {"agree": 2, "disagree": 0}, "on_each_pair's_order": {"agree": 0, "disagree": 0, "too_close_to_tell": 1}}, "all methods": {"on_each_member's_sign": {"agree": 0, "disagree": 2}, "on_each_pair's_order": {"agree": 0, "disagree": 0, "too_close_to_tell": 1}}, "HSE06-D3(BJ) against r²SCAN+rVV10": {"on_each_member's_sign": {"agree": 2, "disagree": 0}, "on_each_pair's_order": {"agree": 0, "disagree": 0, "too_close_to_tell": 1}, "mean_difference": -0.19, "mean_absolute_difference_as_percent_of_the_mean_size": 59.4, "mean_absolute_difference_in_changes_between_members_as_percent_of_their_mean_size": 80.0}, "rev-vdW-DF2 against r²SCAN+rVV10": {"on_each_member's_sign": {"agree": 2, "disagree": 0}, "on_each_pair's_order": {"agree": 1, "disagree": 0}, "mean_difference": 0.145, "mean_absolute_difference_as_percent_of_the_mean_size": 45.3, "mean_absolute_difference_in_changes_between_members_as_percent_of_their_mean_size": 30.0}, "ωB97M-V against r²SCAN+rVV10": {"on_each_member's_sign": {"agree": 2, "disagree": 0}, "on_each_pair's_order": {"agree": 1, "disagree": 0}, "mean_difference": 0.01, "mean_absolute_difference_as_percent_of_the_mean_size": 6.2, "mean_absolute_difference_in_changes_between_members_as_percent_of_their_mean_size": 40.0}, "RPBE against r²SCAN+rVV10": {"on_each_member's_sign": {"agree": 0, "disagree": 2}, "on_each_pair's_order": {"agree": 1, "disagree": 0}, "mean_difference": 0.635, "mean_absolute_difference_as_percent_of_the_mean_size": 198.4, "mean_absolute_difference_in_changes_between_members_as_percent_of_their_mean_size": 110.0}}}, {"quantity": "the adsorption energy, in eV", "methods_and_checks": ["A model of a step in thermal atomic layer etching. Materials and reagents are varied systematically, so this pair needn't be a known or workable etch. A star marks what is bound to the surface. Each gas is the one written molecule, though some would condense or form dimers, as those of Al and Ga do strongly. Plane-wave PAW DFT on slabs in the DFT code, with no zero-point terms. A learned potential proposed the structures, r²SCAN+rVV10 converged them, and any other method is a single point on those. This sort missed our check against the temperatures at which chlorosilanes begin to exchange Cl for F on fluoride powders, which tests only an order. Over 14 cases, the path's highest point over the free reagent in r²SCAN+rVV10 put 16 of 22 like pairs (73%) in the measured order, where the mark was 75% and chance gives 50%. No other reagent or sort of surface was tested. Si(CH₃)₄, which doesn't react, lay above SiCl₄ on 5 of the 5 fluorides that have both values, where the mark was 5 of 6. No single step's measured barrier was found. RPBE has no dispersion term, so can put a state that dispersion binds, as it does a large adsorbed molecule, far too high. The methods' agreement is therefore also counted without it. A search with twice the effort and another seed led DFT to a highest saddle or a product over 0.1 eV lower in 8 of 28 repeated cases (by up to 1.19 eV), and to another sort of outcome in 3. On bare oxides alone, it found a lower one in 4 of 7. "], "members": [{"member": "BCl₃", "note": "F* + BCl₃ → Cl* + BFCl₂. The gas is bound as an adduct, by its B to the surface's F. Its own record lists a doubt.", "r²SCAN+rVV10": -0.81, "HSE06-D3(BJ)": -1.02, "rev-vdW-DF2": -0.61, "RPBE": 0.08, "ωB97M-V": -0.82}, {"member": "BFCl₂", "note": "F* + BFCl₂ → Cl* + BF₂Cl. The gas is bound as an adduct, by its B to the surface's F. Its own record lists a doubt.", "r²SCAN+rVV10": -0.97, "HSE06-D3(BJ)": -1.08, "rev-vdW-DF2": -0.73, "RPBE": -0.06, "ωB97M-V": -0.93}, {"member": "BF₂Cl", "note": "F* + BF₂Cl → Cl* + BF₃. The gas is bound as an adduct, by its B to the surface's F. Its own record lists a doubt.", "r²SCAN+rVV10": -1.01, "HSE06-D3(BJ)": -1.02, "rev-vdW-DF2": -0.75, "RPBE": -0.13, "ωB97M-V": -0.93}], "agreement": {"margin": 0.03, "all methods but RPBE": {"on_each_member's_sign": {"agree": 3, "disagree": 0}, "on_each_pair's_order": {"agree": 1, "disagree": 1, "too_close_to_tell": 1}}, "all methods": {"on_each_member's_sign": {"agree": 2, "disagree": 1}, "on_each_pair's_order": {"agree": 1, "disagree": 1, "too_close_to_tell": 1}}, "HSE06-D3(BJ) against r²SCAN+rVV10": {"on_each_member's_sign": {"agree": 3, "disagree": 0}, "on_each_pair's_order": {"agree": 1, "disagree": 1, "too_close_to_tell": 1}, "mean_difference": -0.11, "mean_absolute_difference_as_percent_of_the_mean_size": 11.8, "mean_absolute_difference_in_changes_between_members_as_percent_of_their_mean_size": 100.0}, "rev-vdW-DF2 against r²SCAN+rVV10": {"on_each_member's_sign": {"agree": 3, "disagree": 0}, "on_each_pair's_order": {"agree": 2, "disagree": 0, "too_close_to_tell": 1}, "mean_difference": 0.233, "mean_absolute_difference_as_percent_of_the_mean_size": 25.1, "mean_absolute_difference_in_changes_between_members_as_percent_of_their_mean_size": 30.0}, "ωB97M-V against r²SCAN+rVV10": {"on_each_member's_sign": {"agree": 3, "disagree": 0}, "on_each_pair's_order": {"agree": 2, "disagree": 0, "too_close_to_tell": 1}, "mean_difference": 0.0367, "mean_absolute_difference_as_percent_of_the_mean_size": 4.7, "mean_absolute_difference_in_changes_between_members_as_percent_of_their_mean_size": 45.0}, "RPBE against r²SCAN+rVV10": {"on_each_member's_sign": {"agree": 2, "disagree": 1}, "on_each_pair's_order": {"agree": 3, "disagree": 0}, "mean_difference": 0.893, "mean_absolute_difference_as_percent_of_the_mean_size": 96.1, "mean_absolute_difference_in_changes_between_members_as_percent_of_their_mean_size": 15.0}}}, {"quantity": "the reaction energy, in eV", "methods_and_checks": ["A model of a step in thermal atomic layer etching. Materials and reagents are varied systematically, so this pair needn't be a known or workable etch. A star marks what is bound to the surface. Each gas is the one written molecule, though some would condense or form dimers, as those of Al and Ga do strongly. Plane-wave PAW DFT on slabs in the DFT code, with no zero-point terms. A learned potential proposed the structures, r²SCAN+rVV10 converged them, and any other method is a single point on those. This sort missed our check against the temperatures at which chlorosilanes begin to exchange Cl for F on fluoride powders, which tests only an order. Over 14 cases, the path's highest point over the free reagent in r²SCAN+rVV10 put 16 of 22 like pairs (73%) in the measured order, where the mark was 75% and chance gives 50%. No other reagent or sort of surface was tested. Si(CH₃)₄, which doesn't react, lay above SiCl₄ on 5 of the 5 fluorides that have both values, where the mark was 5 of 6. No single step's measured barrier was found. RPBE has no dispersion term, so can put a state that dispersion binds, as it does a large adsorbed molecule, far too high. The methods' agreement is therefore also counted without it. A search with twice the effort and another seed led DFT to a highest saddle or a product over 0.1 eV lower in 8 of 28 repeated cases (by up to 1.19 eV), and to another sort of outcome in 3. On bare oxides alone, it found a lower one in 4 of 7. "], "members": [{"member": "BCl₃", "note": "F* + BCl₃ → Cl* + BFCl₂. Its own record lists a doubt.", "r²SCAN+rVV10": -0.31, "HSE06-D3(BJ)": -0.44, "rev-vdW-DF2": -0.19, "RPBE": -0.09, "ωB97M-V": -0.36}, {"member": "BFCl₂", "note": "F* + BFCl₂ → Cl* + BF₂Cl. Its own record lists a doubt.", "r²SCAN+rVV10": -0.34, "HSE06-D3(BJ)": -0.49, "rev-vdW-DF2": -0.22, "RPBE": -0.11, "ωB97M-V": -0.39}, {"member": "BF₂Cl", "note": "F* + BF₂Cl → Cl* + BF₃. The surface after is in the lowest form that was found with the ligand on that atom, and not the path's own. Its own record lists a doubt.", "r²SCAN+rVV10": -0.35, "rev-vdW-DF2": -0.23, "RPBE": -0.1, "HSE06-D3(BJ)": -0.51, "ωB97M-V": -0.39}], "agreement": {"margin": 0.03, "all methods but RPBE": {"on_each_member's_sign": {"agree": 3, "disagree": 0}, "on_each_pair's_order": {"agree": 0, "disagree": 0, "too_close_to_tell": 3}}, "all methods": {"on_each_member's_sign": {"agree": 3, "disagree": 0}, "on_each_pair's_order": {"agree": 0, "disagree": 0, "too_close_to_tell": 3}}, "HSE06-D3(BJ) against r²SCAN+rVV10": {"on_each_member's_sign": {"agree": 3, "disagree": 0}, "on_each_pair's_order": {"agree": 1, "disagree": 0, "too_close_to_tell": 2}, "mean_difference": -0.147, "mean_absolute_difference_as_percent_of_the_mean_size": 44.0, "mean_absolute_difference_in_changes_between_members_as_percent_of_their_mean_size": null}, "rev-vdW-DF2 against r²SCAN+rVV10": {"on_each_member's_sign": {"agree": 3, "disagree": 0}, "on_each_pair's_order": {"agree": 1, "disagree": 0, "too_close_to_tell": 2}, "mean_difference": 0.12, "mean_absolute_difference_as_percent_of_the_mean_size": 36.0, "mean_absolute_difference_in_changes_between_members_as_percent_of_their_mean_size": null}, "ωB97M-V against r²SCAN+rVV10": {"on_each_member's_sign": {"agree": 3, "disagree": 0}, "on_each_pair's_order": {"agree": 0, "disagree": 0, "too_close_to_tell": 3}, "mean_difference": -0.0467, "mean_absolute_difference_as_percent_of_the_mean_size": 14.0, "mean_absolute_difference_in_changes_between_members_as_percent_of_their_mean_size": null}, "RPBE against r²SCAN+rVV10": {"on_each_member's_sign": {"agree": 3, "disagree": 0}, "on_each_pair's_order": {"agree": 0, "disagree": 0, "too_close_to_tell": 3}, "mean_difference": 0.233, "mean_absolute_difference_as_percent_of_the_mean_size": 70.0, "mean_absolute_difference_in_changes_between_members_as_percent_of_their_mean_size": null}}}]}